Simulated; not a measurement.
{"formula": "LaRuSn3", "space_group": "Pm-3n", "property": "orbital make-up of the electronic states", "method": {"name": "r²SCAN, with Löwdin's projections of the states", "program": "our DFT code", "known_error": "In our tests on 61 crystals, our DFT code and VASP agreed within 0.05 eV on a centre and 1 point on a share nine times in ten, but another choice of orbitals often changes a share by 10 to 60% of itself, and typically moves a centre by 0.1 eV, or by 0.3 for an early metal's d and 0.7 for a metal's p."}, "notes": ["Our DFT code projects the states on free atoms' orbitals, made orthogonal by Löwdin's method, and our own script averages over energy, so counts and shares are approximate.", "A shell's centre is the mean energy of the middle 80% of its filled states, over all its element's atoms, and its marks are the means around their 10% and 90% points. Its count includes its share of the bonds, so a formally empty shell has one too.", "Energies are from the Fermi level, and states are counted down to −12 eV, or −17 for La 5d, Sn 5s and Sn 5p. A shell may have gaps between its marks, so its centre is a mean and needn't be a level. Weight in a distant band can pull a mark far out, and the centre too.", "Densities of states are of both spins, and are converged to about 5%, except beside narrow peaks and in dips. Those at the Fermi level are averaged over about 0.1 eV, so beside a steep edge they take in its tail.", "The rest of the states lies in shells that aren't named, such as most elements' outer s, or in no orbital, as between the atoms. Most metals' empty p shells aren't projected on, so their neighbours' counts and shares take in part of that weight.", "The d shell of La is wide enough to take in part of the neighbours' states, so its weight in the filled states and at the Fermi level can be too high.", "The f shell of La is empty in the free atom, so its count is mixed in from other states, and its weight in the filled states and at the Fermi level depends much on the projection.", "These states are calculated without spin–orbit coupling, which would split Sn 5p."], "structure": {"cell": {"a": 9.822}, "sites": [["La", "2a", 0, 0, 0], ["La", "6c", 0.25, 0, 0.5], ["Ru", "8e", 0.25, 0.25, 0.25], ["Sn", "24k", 0, 0.1582, 0.3162]], "relaxed_in": "r²SCAN", "starting_structure": "a measured one from the Crystallography Open Database"}, "values": {"filled_shells": {"La 5d": {"electrons_per_atom": 2.2, "centre_eV": -2.87, "lower_mark_eV": -7.7, "upper_mark_eV": -0.6}, "La 4f": {"electrons_per_atom": 0.2, "centre_eV": -1.49, "lower_mark_eV": -4.6, "upper_mark_eV": -0.2}, "Ru 4d": {"electrons_per_atom": 7.6, "centre_eV": -2.12, "lower_mark_eV": -4.1, "upper_mark_eV": -0.7}, "Sn 5s": {"electrons_per_atom": 1.4, "centre_eV": -7.53, "lower_mark_eV": -9.6, "upper_mark_eV": -3.6}, "Sn 5p": {"electrons_per_atom": 2.5, "centre_eV": -2.94, "lower_mark_eV": -6.7, "upper_mark_eV": -0.9}}, "states_at_the_fermi_level_per_eV_per_atom": 0.54, "mean_states_per_eV_per_atom_in_ranges_from_the_fermi_level": {"−1.5 to 0 eV": 0.66, "−0.3 to 0 eV": 0.41, "0 to 0.3 eV": 0.37, "0 to 1.5 eV": 0.63}, "shares_at_the_fermi_level_percent": {"Ru 4d": 33, "Sn 5p": 32, "La 5d": 21, "Sn 5s": 5, "La 4f": 5, "the rest": 4}, "states_at_the_fermi_level_per_eV_per_atom_of_its_element": {"La 5d": 0.57, "La 4f": 0.12, "Ru 4d": 0.89, "Sn 5s": 0.049, "Sn 5p": 0.29}}, "ground_state": {"method": "r²SCAN", "program": "our DFT code", "energy_above_hull_meV_per_atom": 0, "magnetic_order": "none"}, "notes_on_the_results": {"notes": ["Within 1.5 eV of the Fermi level the density of states, per eV and atom and averaged over about 0.1 eV, is highest (1.49) at +1.35 eV. Within 1.5 eV of the Fermi level it is lowest (0.24) at −0.25 eV."]}, "run_times": {"this_property": ["Our DFT code, r²SCAN single point with density of states (40 atoms, 4×4×4 k-mesh, 7×7×7 k-mesh for the density of states): 1.7 min on 16 vCPUs (AMD EPYC)."]}}